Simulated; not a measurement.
{"formula": "AgNi6S8", "space_group": "R-3", "property": "magnetocrystalline anisotropy and orbital moments", "method": {"name": "r²SCAN with spin–orbit coupling, in the projected form, by second variation, summed by tetrahedra, without the spins' canting", "program": "dft", "known_error": "On 20 ferromagnetic metals in our tests, given their measured structures and orders, it had the measured easy direction for 16 and the anisotropy constant within a factor of two for 10, but another order can reverse its sign. r²SCAN has no unique form for spins that can tilt. On 60 random magnets with small cells, in the DFT code but with smearing, older PAW data and coarser k-meshes, the spin–orbit part in its multicollinear form, which we trust less, differed from the projected form's by a median of 21%, and had the other sign for 6."}, "notes": ["The anisotropy is for 0 K, and includes the dipolar energy. We haven't tested the orbital moments against measurements.", "An element's sites are numbered as they come in the structure.", "The remaining notes are on the crystal's structure and ground state.", "Without a U, r²SCAN can turn an insulating sulfide or selenide with moments into a metal, as r²SCAN did GaV₄S₈ in our tests, though most such metals had no gap in HSE06 either."], "caution": "Some of these results are doubtful; see the notes after them.", "structure": {"cell": {"a": 9.092, "c": 10.191}, "sites": [["Ag", "3a", 0, 0, 0], ["Ni", "18f", 0.0207, 0.1914, 0.3825], ["S", "6c", 0, 0, 0.2385], ["S", "18f", 0.0377, 0.4075, 0.2507]], "relaxed_in": "r²SCAN", "starting_structure": "a calculated one from the Alexandria database"}, "values": {"anisotropy_constant_MJ_per_m3": -0.0032, "anisotropy_energy_meV_per_magnetic_atom": -0.0008, "easy_plane_at_right_angles_to": "c", "direction_is_clear_of_the_k_point_error": false, "spin_magnetisation_T": 0.12, "orbital_moments_μB": {"spins along c": {"Ni": 0.017}, "spins along a": {"Ni": 0.019}}}, "ground_state": {"method": "r²SCAN", "program": "dft", "energy_above_hull_meV_per_atom": 89, "magnetic_order": "ferromagnetic", "kind_of_order_is_decided_in_this_method": false}, "notes_on_the_results": {"notes": ["Spin–orbit coupling is added to the collinear state by second variation. In r²SCAN the spin moments within atomic spheres are Ni 0.33, S1 0.06, S2 0.04 μB.", "The spins come out lying in the plane at right angles to c. Along c they cost 0.0008 meV per magnetic atom more, so K = −0.0032 MJ/m³, to within about 0.0082 from the k-points and how they are summed. K is too near its error, so which direction is easier isn't settled.", "In meV per magnetic atom, the energy along a less that along c is made of −0.0049 from spin–orbit coupling in second variation with smearing, +0.0041 from removing the smearing and −0.0001 from the dipolar fields between the atoms (without a sample's shape). Half the change in each element's spin–orbit energy is Ag −0.0059, Ni +0.0007, S +0.0008. That splits what two elements cause together equally between them, and would add up to the first part if second order were exact. The shares leave out what removing the smearing adds, so they are at best a rough guide to which element causes the anisotropy.", "Orbital moments are means over a site's atoms, projected on orthogonalised (Löwdin) atomic orbitals, in second variation, and positive where parallel to the atom's spin.", "The anisotropy field 2|K|/M would be 0.067 T, but no field, magnetic hardness or energy product is given as a value, since K's sign isn't settled.", "The dipolar part is summed over the spin density of the run without spin–orbit coupling. It leaves out each atom's field on itself, taking an atom to be all the points that lie nearest to it.", "In its projected form, r²SCAN sees the spin density only along the direction that is being tested, so a tilt of the spins away from that direction has no exchange field. Symmetry lets the spins cant when they lie along some of these directions. The projected form leaves out the energy of that canting, which can exceed the whole anisotropy, and reverse its sign.", "The finest k-mesh has 1,280 points. The directions' energies are summed on it by tetrahedra, which have no smearing but converge more slowly with the k-mesh. The density, the spin and orbital moments and the elements' shares have a Gaussian smearing of 0.1 eV. The PAW data and the cutoff, of 528 eV, are the defaults of the DFT code.", "The remaining notes are on the crystal's structure and ground state.", "The magnetic order is undecided, since the lowest states are too close to rank with confidence. DFT often gives a metal weak moments that the real one lacks, so this one's may not be real."]}, "run_times": {"this_property": ["r²SCAN single point (15 atoms, 160 k-points, spin-polarised): 26 s on 8 vCPUs (Intel Xeon).", "NumPy and SciPy, dipolar sum over the spin density: 8 s on 8 vCPUs (Intel Xeon).", "r²SCAN single point with force-theorem magnetic anisotropy, continued from the converged state (15 atoms, 160 k-points, 1,280-point k-mesh for the non-self-consistent bands, spin-polarised): 2.3 min on 8 vCPUs (Intel Xeon).", "Together these used 23 vCPU-minutes."]}}